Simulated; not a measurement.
{"material": "amorphous SiO₂/largely crystalline HfO₂ with an oxide layer of 75% Na and 25% Sn", "family": "dipole layers between amorphous silica and largely crystalline hafnia", "design": {"dopant": "Sn", "codopant": "Na", "share": 75}, "added_cations_1e14_per_cm2": {"Na": 5.44, "Sn": 1.81}, "method": "Learned potentials made this structure. NEP89 quenched the two films, and PET-MAD relaxed them, and then, with every mass set to 25 u, melted the middle of the stack at 5000 K, held it at 3200 K for 4.5 ps, cooled it to 1400 K in 9 ps and then to 100 K, and relaxed it. r²SCAN at 500 eV (PAW, Γ point, dipole correction) then relaxed it for up to 12 steps, towards 0.12 eV/Å. Atoms tagged 0 stayed where the potentials put them, and those tagged 2 moved as one body. The undoped stacks' and crystalline oxides' values were calculated beforehand in the DFT code, with the same PAW files. A threshold shift is the vacuum step of a blank, which is the same stack with a layer of HfO₂, less this stack's.", "check_against_measurements": "This method missed its check: for six elements, differences between mean shifts were 0.32 V off, where 0.25 was allowed and predicting no change gives 0.44. That supports a large change's direction, and not its size. The other quantities are unchecked. No measured shift was compared for Na. No measured shift was compared for Sn.", "limits": "There is no silicon channel, gate metal or fixed charge, and the layer was put at the interface by hand. The potentials have no explicit long-range electrostatics. PET-MAD's energies favour large dipoles more than r²SCAN's do, so it probably exaggerates differences between layers. The slab's free faces can set its gap. The melt's height is fixed by an assumed volume for each oxide, which the added thickness mostly repeats.", "note": "This is one small glass. Its step scatters from glass to glass by 0.6 to 1.2 V, depending on the layer, so only the mean of many is a prediction. A state's shares are as the DFT code divides it among the atoms, and another division would give other shares.", "zero_of_the_shifts": "The blank only adds HfO₂ to HfO₂, which should shift nothing, yet its vacuum step lies 0.26 ± 0.05 V from that of the stack with no layer, for an unknown cause. So the zero of these shifts is unsure by about that much, and those from the blank were mostly more negative than the measured ones.", "threshold_shift_of_all_cells_V": {"mean": -1.238, "standard_error": 0.077, "cells": 121, "mean_from_the_stack_with_no_layer": -0.966}, "r2SCAN": {"vacuum_step_hafnia_less_silica_eV": -0.837, "slab_gap_eV": 3.33, "highest_filled_state_shares": {"Si": 0.0, "O": 0.95, "Hf": 0.04, "Na": 0.01, "Sn": 0.0}, "lowest_empty_state_shares": {"Si": 0.0, "O": 0.52, "Hf": 0.12, "Na": 0.01, "Sn": 0.34}, "threshold_shift_V": -0.581, "largest_force_left_eV_per_angstrom": 0.072, "dopants": {"Na": {"effective_coordination_number": 5.05, "oxygen_bond_angstrom": 2.448, "share_of_its_oxygens_on_Si": 0.59, "share_of_its_oxygens_on_Hf": 0.78}, "Sn": {"effective_coordination_number": 3.98, "oxygen_bond_angstrom": 1.951, "share_of_its_oxygens_on_Si": 0.38, "share_of_its_oxygens_on_Hf": 0.62}}, "Si_O_Si_bridges": 40, "oxygens_on_one_Si": 16, "O_O_bonds": 0}, "structure_from_the_learned_potentials": {"cell_angstrom": [10.5, 10.5, 29.0], "elements": "Si O O Si Si Si Si O O Si Si O Si O O O O O O Si O O Si O O O O Si O Si O Si O O O O O O Si O O O Si O Si O Si Si O Si O Si Si O O Si O O O O O O O Si O Si O O O O O O O O O Hf Hf Hf O O O Hf O Hf O Hf O Hf Hf Hf O O O Hf O O Hf Hf O O Hf Hf O O O Hf O O Hf O O Hf O O O O O Hf Hf O O Hf O O Hf O O Hf Hf O O O O O O O O O O O Hf O O O Na Na Na Na O Sn O Na Sn O O O O Na O", "tags": "000110000011010101110110011001011111011101001111100011011110010010101010121212222212222122112112112121211122111211212122112212222111211211211122111111111111111", "positions_angstrom": [[0.76, 0.581, 6.157], [4.452, 4.374, 8.323], [8.65, 3.185, 7.046], [4.386, 3.688, 12.341], [9.779, 4.932, 10.827], [4.683, 7.5, 6.856], [5.706, 1.906, 6.249], [0.191, 9.733, 6.863], [2.17, 0.05, 5.504], [8.631, 1.666, 6.457], [5.889, 8.41, 10.155], [4.496, 7.673, 10.596], [9.533, 9.768, 8.006], [6.811, 9.098, 15.657], [4.379, 6.017, 6.243], [0.4, 4.032, 11.656], [1.183, 1.844, 7.082], [0.375, 0.908, 11.605], [8.367, 4.876, 11.584], [6.143, 10.306, 14.799], [5.341, 3.475, 5.985], [5.631, 9.836, 9.349], [4.42, 5.842, 14.35], [3.704, 10.429, 7.759], [3.813, 7.754, 8.212], [3.449, 10.094, 11.919], [10.476, 6.412, 10.812], [9.352, 4.511, 7.65], [2.787, 3.875, 6.346], [1.913, 1.268, 15.24], [4.206, 8.718, 5.866], [4.707, 1.465, 16.582], [10.215, 10.091, 9.412], [3.974, 7.362, 14.092], [3.422, 1.747, 15.622], [8.349, 0.311, 11.183], [7.197, 1.58, 5.706], [6.619, 8.84, 11.565], [3.258, 4.338, 9.436], [3.819, 5.429, 15.8], [8.646, 0.603, 7.699], [3.985, 3.976, 10.798], [1.56, 3.396, 7.293], [2.054, 3.38, 8.839], [3.19, 7.37, 9.649], [3.679, 4.816, 13.272], [0.79, 7.731, 11.297], [4.188, 0.963, 11.597], [1.854, 8.167, 10.105], [7.62, 7.162, 8.005], [9.89, 1.242, 5.464], [4.726, 0.668, 8.789], [7.017, 10.366, 11.993], [3.741, 2.188, 12.545], [8.622, 8.436, 8.002], [9.901, 10.31, 10.972], [6.911, 7.286, 9.495], [3.974, 1.354, 10.013], [5.968, 3.655, 12.54], [9.582, 4.357, 9.246], [0.354, 4.46, 7.014], [10.133, 8.849, 11.608], [4.675, 0.869, 5.529], [4.265, 4.461, 6.698], [7.243, 10.37, 13.578], [3.661, 10.243, 6.134], [2.689, 5.838, 9.625], [8.454, 5.859, 7.421], [1.664, 7.641, 12.646], [5.608, 1.663, 7.866], [6.021, 1.189, 15.639], [6.298, 7.531, 7.118], [8.948, 6.83, 17.243], [6.607, 1.517, 23.534], [0.716, 6.668, 18.368], [5.169, 1.516, 22.008], [7.619, 4.401, 13.612], [10.425, 5.012, 22.004], [6.281, 10.265, 21.722], [9.052, 5.01, 23.472], [3.756, 6.772, 21.529], [10.419, 1.516, 22.005], [10.31, 1.62, 19.72], [5.167, 8.517, 22.014], [3.754, 10.269, 21.526], [7.754, 10.264, 23.106], [9.014, 3.256, 21.521], [2.189, 5.824, 16.966], [7.757, 6.764, 23.107], [7.758, 3.261, 23.104], [1.892, 10.283, 14.592], [7.783, 1.579, 19.169], [3.796, 8.521, 23.486], [0.979, 2.462, 18.21], [4.908, 2.785, 17.518], [9.007, 6.766, 21.522], [3.772, 10.396, 19.344], [7.667, 8.377, 17.261], [1.355, 8.516, 23.533], [10.276, 4.848, 19.986], [2.504, 6.766, 23.111], [8.668, 3.357, 19.414], [6.29, 3.264, 21.713], [7.835, 5.159, 19.174], [2.319, 4.015, 18.241], [3.98, 3.156, 19.274], [1.041, 3.264, 21.713], [6.613, 5.012, 23.534], [0.733, 8.593, 17.72], [6.034, 5.71, 14.269], [2.582, 1.626, 19.201], [2.506, 3.264, 23.108], [6.181, 7.032, 17.495], [7.829, 3.944, 15.582], [1.034, 6.766, 21.72], [4.848, 8.589, 19.896], [1.032, 10.267, 21.72], [9.331, 5.1, 16.118], [2.502, 10.267, 23.11], [9.048, 8.516, 23.477], [10.117, 8.494, 19.838], [8.819, 10.417, 19.389], [3.797, 1.516, 23.483], [3.763, 3.262, 21.525], [9.395, 6.489, 19.381], [6.282, 6.767, 21.723], [1.361, 5.013, 23.534], [10.418, 8.517, 22.006], [5.174, 5.013, 22.01], [9.444, 9.653, 17.525], [2.131, 9.393, 18.795], [7.435, 9.012, 19.085], [9.004, 10.267, 21.52], [5.02, 4.926, 19.845], [3.471, 6.726, 18.231], [6.608, 8.515, 23.536], [4.69, 9.854, 14.328], [9.761, 3.538, 17.727], [1.355, 1.519, 23.535], [4.482, 0.102, 17.468], [2.985, 9.015, 13.524], [1.081, 1.286, 16.652], [3.801, 5.015, 23.478], [9.048, 1.511, 23.479], [5.938, 4.675, 16.61], [1.228, 5.532, 13.592], [7.29, 7.59, 13.641], [4.22, 8.322, 16.416], [5.842, 0.906, 11.639], [10.49, 2.434, 12.758], [4.978, 1.506, 19.948], [7.301, 2.847, 10.887], [5.17, 6.776, 19.138], [1.77, 7.757, 16.265], [0.769, 4.957, 15.813], [8.627, 2.659, 13.171], [8.981, 5.81, 14.267], [2.254, 7.318, 19.945], [1.247, 2.366, 14.228]]}, "structure_after_r2SCAN": {"cell_angstrom": [10.5, 10.5, 29.0], "elements": "Si O O Si Si Si Si O O Si Si O Si O O O O O O Si O O Si O O O O Si O Si O Si O O O O O O Si O O O Si O Si O Si Si O Si O Si Si O O Si O O O O O O O Si O Si O O O O O O O O O Hf Hf Hf O O O Hf O Hf O Hf O Hf Hf Hf O O O Hf O O Hf Hf O O Hf Hf O O O Hf O O Hf O O Hf O O O O O Hf Hf O O Hf O O Hf O O Hf Hf O O O O O O O O O O O Hf O O O Na Na Na Na O Sn O Na Sn O O O O Na O", "tags": "000110000011010101110110011001011111011101001111100011011110010010101010121212222212222122112112112121211122111211212122112212222111211211211122111111111111111", "positions_angstrom": [[0.76, 0.581, 6.157], [4.452, 4.374, 8.323], [8.65, 3.185, 7.046], [4.476, 3.62, 12.316], [9.841, 4.888, 10.829], [4.683, 7.5, 6.856], [5.706, 1.906, 6.249], [0.191, 9.733, 6.863], [2.17, 0.05, 5.504], [8.631, 1.666, 6.457], [5.902, 8.401, 10.148], [4.514, 7.66, 10.596], [9.533, 9.768, 8.006], [6.987, 8.947, 15.644], [4.379, 6.017, 6.243], [0.463, 3.951, 11.614], [1.183, 1.844, 7.082], [0.446, 0.839, 11.589], [8.443, 4.844, 11.608], [6.296, 10.15, 14.8], [5.341, 3.475, 5.985], [5.64, 9.823, 9.335], [4.553, 5.736, 14.348], [3.704, 10.429, 7.759], [3.813, 7.754, 8.212], [3.537, 10.026, 11.926], [10.545, 6.361, 10.82], [9.352, 4.511, 7.65], [2.787, 3.875, 6.346], [2.039, 1.14, 15.223], [4.206, 8.718, 5.866], [4.829, 1.301, 16.559], [10.241, 10.066, 9.4], [4.038, 7.231, 14.096], [3.556, 1.612, 15.588], [8.402, 0.266, 11.165], [7.197, 1.58, 5.706], [6.667, 8.797, 11.545], [3.27, 4.32, 9.448], [4.003, 5.276, 15.801], [8.646, 0.603, 7.699], [4.005, 3.929, 10.796], [1.56, 3.396, 7.293], [2.054, 3.38, 8.839], [3.209, 7.358, 9.652], [3.791, 4.736, 13.268], [0.838, 7.695, 11.296], [4.26, 0.903, 11.611], [1.868, 8.155, 10.091], [7.62, 7.162, 8.005], [9.89, 1.242, 5.464], [4.726, 0.668, 8.789], [7.086, 10.307, 11.994], [3.823, 2.131, 12.556], [8.622, 8.436, 8.002], [9.95, 10.257, 10.964], [6.911, 7.266, 9.486], [4.006, 1.326, 10.039], [6.061, 3.583, 12.49], [9.582, 4.357, 9.246], [0.354, 4.46, 7.014], [10.155, 8.79, 11.6], [4.675, 0.869, 5.529], [4.265, 4.461, 6.698], [7.378, 10.268, 13.566], [3.661, 10.243, 6.134], [2.717, 5.823, 9.648], [8.454, 5.859, 7.421], [1.729, 7.605, 12.63], [5.608, 1.663, 7.866], [6.157, 1.034, 15.634], [6.298, 7.531, 7.118], [9.129, 6.635, 17.244], [6.779, 1.308, 23.521], [0.909, 6.459, 18.376], [5.341, 1.307, 21.996], [7.722, 4.31, 13.603], [10.596, 4.803, 21.991], [6.453, 10.056, 21.709], [9.224, 4.801, 23.46], [3.927, 6.563, 21.516], [10.591, 1.307, 21.992], [10.473, 1.433, 19.715], [5.338, 8.308, 22.001], [3.925, 10.06, 21.513], [7.926, 10.056, 23.093], [9.185, 3.047, 21.508], [2.358, 5.621, 16.972], [7.929, 6.555, 23.094], [7.929, 3.052, 23.091], [2.022, 10.15, 14.59], [7.955, 1.379, 19.157], [3.968, 8.312, 23.473], [1.143, 2.286, 18.218], [5.044, 2.607, 17.506], [9.179, 6.557, 21.509], [3.94, 10.202, 19.33], [7.85, 8.196, 17.24], [1.527, 8.308, 23.52], [10.454, 4.627, 19.968], [2.676, 6.557, 23.098], [8.834, 3.15, 19.408], [6.462, 3.055, 21.7], [8.01, 4.96, 19.169], [2.483, 3.827, 18.241], [4.14, 2.956, 19.275], [1.212, 3.055, 21.7], [6.784, 4.803, 23.521], [0.898, 8.388, 17.723], [6.168, 5.64, 14.232], [2.739, 1.428, 19.198], [2.678, 3.055, 23.095], [6.363, 6.86, 17.489], [7.951, 3.803, 15.551], [1.205, 6.557, 21.707], [5.014, 8.388, 19.875], [1.203, 10.058, 21.707], [9.488, 4.91, 16.111], [2.674, 10.058, 23.097], [9.22, 8.307, 23.464], [10.282, 8.289, 19.819], [8.985, 10.219, 19.377], [3.969, 1.308, 23.47], [3.934, 3.054, 21.512], [9.583, 6.277, 19.373], [6.454, 6.558, 21.71], [1.532, 4.804, 23.521], [10.59, 8.308, 21.993], [5.345, 4.804, 21.997], [9.617, 9.466, 17.512], [2.304, 9.183, 18.784], [7.591, 8.843, 19.049], [9.175, 10.058, 21.507], [5.191, 4.719, 19.83], [3.65, 6.517, 18.228], [6.78, 8.306, 23.524], [4.85, 9.697, 14.309], [9.918, 3.35, 17.708], [1.527, 1.31, 23.522], [4.589, -0.066, 17.431], [3.122, 8.909, 13.519], [1.229, 1.15, 16.641], [3.973, 4.806, 23.466], [9.219, 1.302, 23.466], [6.08, 4.506, 16.617], [1.371, 5.51, 13.602], [7.568, 7.495, 13.582], [4.366, 8.138, 16.42], [5.91, 0.848, 11.657], [10.592, 2.363, 12.745], [5.143, 1.304, 19.928], [7.437, 2.762, 10.89], [5.35, 6.573, 19.124], [1.939, 7.561, 16.272], [0.929, 4.797, 15.792], [8.724, 2.564, 13.115], [9.136, 5.67, 14.27], [2.445, 7.124, 19.939], [1.344, 2.222, 14.212]]}, "run_times": ["melt and quench of 2 cells with the learned potential PET-MAD, 64 runs (159 atoms): 3,221 to 5,228 s each on 4 vCPUs (AMD EPYC, Intel Xeon).", "r²SCAN relaxation, 124 runs (159 atoms): 97 to 925 s each on 16 vCPUs (AMD EPYC, Intel Xeon).", "HSE06 single point, 4 runs (159 atoms): 355 to 766 s each on 16 vCPUs (AMD EPYC, Intel Xeon)."]}